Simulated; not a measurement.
{"formula": "CuNi2Ti3(PO4)6", "space_group": "P1", "property": "relaxed structure and formation energy", "method": {"name": "r²SCAN+U (U = 3 eV on Cu, 2.4 eV on Ni and 1.4 eV on Ti)", "program": "dft", "known_error": "On oxides, oxysalts and halides of mono- and divalent Cu in our tests, each left out of the fit of its elements' energies, it missed measured formation enthalpies by 0.02 eV per atom on average. Its competing phases and elements may have used any of our builds. Put on one zero, their energies agreed within 0.13 meV per atom in nine of ten, but about one magnetic run in fifty ended in another state."}, "notes": ["A learned potential took the relaxation's first steps, and DFT finished it. No distortion of lower symmetry was looked for, except any that an order of spins or orbitals brings, so the crystal may be unstable against one.", "The hull is built from a list of measured and predicted phases of these elements, in the same method. Most of those were relaxed by a learned potential and then loosely by DFT, which in a few left the potential's cell as it was.", "The energies of the metals with a U, and of O₂, F₂ and Cl₂, each have a shift that is fitted to measured formation enthalpies.", "A label such as Ni1 counts that element's sites, in the structure's order.", "The formation energy is relative to Cu's fitted energy, Ni's fitted energy, Ti's fitted energy, black P (measured enthalpies usually start from red P or else from white P, which lies higher) and O₂'s fitted energy.", "In our tests on ten oxides and oxychlorides of divalent Cu, the gap in r²SCAN with a U missed measured ones by 0.4 eV on average, and was from 1.0 too narrow to 0.4 too wide.", "r²SCAN+U can choose the wrong magnetic order, or give one to a crystal that really has none.", "Where Cu is beyond divalent, the gap and the moments can be false: r²SCAN with a U gave both to LaCuO₃, whose films are paramagnetic metals (Wang et al., arXiv:2504.07369, 2025).", "With a U, an order of the d orbitals can distort a crystal far more than it really does."], "caution": "Some of these results are doubtful; see the notes after them.", "values": {"formation_energy_eV_per_atom": -2.475, "energy_above_hull_meV_per_atom": 36, "band_gap_eV": 2.41, "gap_is_direct": false, "least_direct_gap_eV": 2.43, "density_g_per_cm3": 3.46, "volume_Å3_per_atom": 11.93, "magnetic_order": "ferromagnetic", "kind_of_order_is_decided_in_this_method": false, "net_moment_μB_per_formula_unit": 5.0, "dimensions_of_bonding": 3, "is_polar": true, "nearest_neighbours_Å": {"P–O": 1.48, "Ti–O": 1.85, "Cu–O": 1.9, "Ni–O": 2.05}, "neighbours": {"Cu": "6 O at 1.90 to 2.22 Å [CuO₆ octahedron, uneven bonds, angles 76 to 106°]", "Ni1 and Ni2": "6 O at 2.05 to 2.17 Å", "Ti1 and Ti3": "6 O at 1.86 to 2.08 Å [TiO₆ octahedron, uneven bonds, angles 76 to 98°]", "Ti2": "6 O at 1.85 to 2.02 Å [TiO₆ octahedron, angles 79 to 97°]", "P1, P2, P3, P4, P5 and P6": "4 O at 1.48 to 1.56 Å", "O1, O5 and O20": "1 P at 1.48 to 1.49 Å and 1 Cu at 1.90 to 2.00 Å (P–O–Cu 145 to 151°)", "O2, O6, O7, O10, O11, O14, O15, O19 and O23": "1 P at 1.55 to 1.56 Å, 1 Ti at 1.99 to 2.08 Å and 1 Ni at 2.10 to 2.17 Å", "O3, O18 and O22": "1 P at 1.50 to 1.52 Å, 1 Ni at 2.05 to 2.13 Å and 1 Cu at 2.00 to 2.22 Å", "O4, O8, O9, O12, O13, O16, O17, O21 and O24": "1 P at 1.53 to 1.55 Å and 1 Ti at 1.85 to 1.90 Å (P–O–Ti 153 to 158°)"}, "shortest_distances_of_other_pairs_Å": {"Cu–Ni": 2.85, "Ni–Ti": 2.93}, "lowest_mixture_of_other_formulas": [{"formula": "NiTi2O2(PO4)2", "space_group": "P2_1/c", "share_of_atoms": 0.417, "formation_energy_eV_per_atom": -2.706, "structure_is_from": "the Materials Project"}, {"formula": "CuNiP2O7", "space_group": "P-1", "share_of_atoms": 0.306, "formation_energy_eV_per_atom": -2.016, "structure_is_by_analogy": true}, {"formula": "TiP2O7", "space_group": "P2_1/c", "share_of_atoms": 0.278, "formation_energy_eV_per_atom": -2.761, "structure_is_by_analogy": true}], "energy_above_that_mixture_meV_per_atom": 36}, "structure": {"cell": {"a": 8.351, "b": 8.369, "c": 8.441, "alpha": 61.26, "beta": 60.98, "gamma": 61.68}, "sites": [["Cu", "1a", 0, 0, 0], ["Ni", "1a", 0.3601, 0.3624, 0.3524], ["Ni", "1a", 0.8618, 0.8658, 0.8522], ["Ti", "1a", 0.2132, 0.2173, 0.2041], ["Ti", "1a", 0.5057, 0.506, 0.4946], ["Ti", "1a", 0.7162, 0.7198, 0.7084], ["P", "1a", 0.1073, 0.81, 0.3966], ["P", "1a", 0.3137, 0.6097, 0.8962], ["P", "1a", 0.3998, 0.1085, 0.8063], ["P", "1a", 0.6098, 0.9113, 0.3057], ["P", "1a", 0.8097, 0.4067, 0.0952], ["P", "1a", 0.9052, 0.317, 0.5972], ["O", "1a", 0.0461, 0.8304, 0.2484], ["O", "1a", 0.1055, 0.3052, 0.4377], ["O", "1a", 0.1212, 0.7616, 0.8936], ["O", "1a", 0.1766, 0.9773, 0.3426], ["O", "1a", 0.2418, 0.0457, 0.8432], ["O", "1a", 0.2678, 0.6123, 0.4284], ["O", "1a", 0.3009, 0.4504, 0.0942], ["O", "1a", 0.3561, 0.1783, 0.9671], ["O", "1a", 0.3847, 0.5243, 0.7393], ["O", "1a", 0.4273, 0.2684, 0.6073], ["O", "1a", 0.4491, 0.1081, 0.2913], ["O", "1a", 0.4747, 0.6806, 0.8532], ["O", "1a", 0.5294, 0.7533, 0.3619], ["O", "1a", 0.5995, 0.9502, 0.7966], ["O", "1a", 0.6115, 0.4324, 0.2599], ["O", "1a", 0.6716, 0.8667, 0.4708], ["O", "1a", 0.753, 0.38, 0.5085], ["O", "1a", 0.7703, 0.9136, 0.113], ["O", "1a", 0.8026, 0.608, 0.9388], ["O", "1a", 0.8353, 0.2586, 0.0292], ["O", "1a", 0.8568, 0.4825, 0.663], ["O", "1a", 0.9027, 0.1251, 0.7505], ["O", "1a", 0.9467, 0.8074, 0.5956], ["O", "1a", 0.9768, 0.3547, 0.1625]], "relaxed_in": "r²SCAN+U (U = 3 eV on Cu, 2.4 eV on Ni and 1.4 eV on Ti)", "before_relaxation": {"source": "a calculated one from the Materials Project", "space_group": "R3", "cell": {"a": 8.624, "c": 20.541}, "sites": [["Cu", "3a", 0, 0, 0], ["Ni", "3a", 0, 0, 0.1417], ["Ni", "3a", 0, 0, 0.6432], ["Ti", "3a", 0, 0, 0.2868], ["Ti", "3a", 0, 0, 0.4996], ["Ti", "3a", 0, 0, 0.7895], ["P", "9b", 0.0005, 0.704, 0.8963], ["P", "9b", 0.0007, 0.2966, 0.3942], ["O", "9b", 0.0047, 0.7963, 0.9585], ["O", "9b", 0.0091, 0.8325, 0.5664], ["O", "9b", 0.0191, 0.1881, 0.0726], ["O", "9b", 0.0212, 0.1982, 0.4539], ["O", "9b", 0.1469, 0.4737, 0], ["O", "9b", 0.148, 0.6732, 0.5018], ["O", "9b", 0.1684, 0.682, 0.8851], ["O", "9b", 0.1717, 0.4844, 0.3856]]}}, "notes_on_the_results": {"notes": ["Another state ties with parallel spins, which are shown by convention.", "The crystal's relaxation began in space group R3 with 36 atoms in the primitive cell, and didn't keep that symmetry.", "Through its 6 O, Cu shares a face with 1 Ni, and corners with 6 P. Through its 6 O, Ni1 shares faces with 2 Ti, and corners with 6 P. Through its 6 O, Ni2 shares faces with 1 Cu and 1 Ti, and corners with 6 P. Through its 6 O, each Ti shares a face with 1 Ni, and corners with 6 P. Through its 4 O, each P shares corners with 1 Cu, 2 Ni and 3 Ti.", "No other structure of this formula was found to lie lower.", "The magnetic order is undecided, since the lowest states are too close to rank with confidence.", "Occupations of the d shells' natural orbitals, out of 1 for each spin, with U = 3 eV on Cu and 2.4 eV on Ni and 1.4 eV on Ti: Cu, majority 1.00 × 2, 0.99 × 3 and minority 1.00 × 2, 0.99 × 2, 0.21; Ni2, majority 1.00 × 5 and minority 1.00 × 2, 0.99, 0.11, 0.10; Ni1, majority 1.00 × 4, 0.99 and minority 1.00 × 2, 0.99, 0.11, 0.10; Ti3, 0.28, 0.27, 0.18, 0.17, 0.14 in both spins. Other sites are left out.", "The electrons with a U may settle in several states, and this is the lowest that a search found in this cell. The orbitals with a U have less symmetry than the starting structure, and the atoms were free to follow.", "The band gap runs from the top of the valence bands at the zone-boundary point k = (0.5, 0, 0) in the minority spin to the bottom of the conduction bands at Γ in the other. The least direct gap within one spin lies at the zone-boundary point k = (0.5, 0, 0). Here k is in the reciprocal axes of the conventional cell."]}, "run_times": {"relaxation_and_ground_state": ["The learned potential PET-OMat, first guess at the structure, which DFT may not use (36 atoms): 11 s on 4 vCPUs (AMD EPYC).", "r²SCAN+U single point (36 atoms, 3×3×3 k-mesh, spin-polarised): 45 s on 16 vCPUs (AMD EPYC).", "r²SCAN+U search for the lowest filling of the orbitals, 3 runs (36 atoms, spin-polarised, light settings): from 64 s to 6.6 min (both of those: 8 k-points) on 4 vCPUs (AMD EPYC), summing to 13 min.", "r²SCAN+U single point, 46 runs: from 15 s (36 atoms, 3×3×3 k-mesh, light settings) to 47 s (36 atoms, 3×3×3 k-mesh, spin-polarised) on 16 vCPUs (AMD EPYC), summing to 27 min.", "r²SCAN+U relaxation, 7 runs (spin-polarised): from 74 s (36 atoms, 3×3×3 k-mesh, 6 steps) to 5.1 min (72 atoms, 60 k-points, 2 steps) on 16 vCPUs (AMD EPYC), summing to 15 min.", "r²SCAN+U single point with band energies, 3 runs (36 atoms, 120 k-points, spin-polarised): from 1.9 min (bands at 15 k-points) to 2.7 min (bands at 120 k-points) on 16 vCPUs (AMD EPYC), summing to 6.5 min.", "Together these used 14 vCPU-hours."]}}